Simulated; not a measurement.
{"material": "amorphous Al₄₇Hf₃₆W₁₇ oxide", "nominal_atomic_percent": {"Al": 16.01, "Hf": 12.27, "O": 65.93, "W": 5.79}, "how_its_cells_were_made": "The learned potential PET-MAD-S 1.6 cooled 6 melts of about 100 atoms (starting temperature 3900 to 4400 K) at 87 to 97 K/ps, with its pressure corrected to DFT's, to 45% of their starting temperature, and then to 300 K in a few ps. VASP, in r²SCAN+rVV10 without spin, then relaxed each glass's atoms and volume at 0 K. Springs kept the hot anions from pairing. So fast a quench leaves more disorder than a real glass has, and the composition may really crystallise or unmix.", "cell": "Number 5 of 6. One cell's values scatter about the glass's.", "atoms_in_the_cell": {"Al": 16, "Hf": 12, "O": 66, "W": 6}, "structure": {"method": "A learned potential's quench, last relaxed in r²SCAN+rVV10 by our DFT code.", "cubic_cell_side_angstrom": 10.932, "positions_angstrom": {"Al": [[5.69, 3.75, 7.35], [1.42, 9.39, 3.05], [3.95, 7.34, 9.53], [8.74, 9.51, 10.49], [3.1, 0.15, 4.3], [10.12, 6.92, 4.67], [0.52, 10.27, 0.19], [2.65, 1.09, 1.35], [3.28, 10.3, 9.7], [6.04, 9.89, 9.25], [8.73, 1.35, 1.67], [0.54, 4.38, 3.25], [9.56, 3.73, 4.99], [1.0, 9.2, 5.81], [1.53, 5.88, 0.38], [4.24, 0.96, 7.45]], "Hf": [[9.33, 9.52, 2.56], [5.24, 6.89, 6.37], [0.76, 0.74, 8.12], [0.64, 4.08, 8.19], [2.05, 6.58, 6.7], [0.66, 7.94, 9.27], [2.79, 2.8, 5.65], [10.7, 0.95, 4.7], [3.73, 3.74, 2.4], [0.44, 2.94, 0.34], [3.17, 6.61, 3.2], [9.42, 6.45, 1.3]], "O": [[3.52, 6.75, 5.24], [1.57, 8.55, 7.48], [0.16, 4.96, 1.61], [3.75, 0.45, 0.04], [7.64, 9.22, 9.17], [5.9, 4.63, 8.9], [5.92, 2.21, 10.17], [6.69, 7.41, 7.64], [5.53, 0.16, 8.17], [0.73, 6.13, 8.17], [5.75, 4.97, 6.07], [9.5, 3.65, 8.96], [6.19, 10.48, 0.01], [4.25, 2.77, 7.28], [9.53, 1.07, 8.23], [8.44, 9.71, 6.62], [0.29, 10.72, 6.41], [6.98, 1.58, 1.73], [10.85, 9.75, 4.15], [8.94, 7.15, 5.95], [7.14, 2.76, 7.48], [8.71, 8.25, 0.83], [4.86, 10.72, 3.68], [6.65, 6.96, 4.67], [9.25, 2.0, 5.76], [0.03, 6.93, 0.07], [9.96, 4.07, 6.71], [2.19, 4.74, 3.75], [7.37, 9.39, 3.38], [1.23, 4.52, 10.19], [4.04, 2.99, 4.18], [5.42, 4.24, 0.89], [9.68, 7.5, 3.07], [5.3, 6.72, 10.54], [7.73, 5.67, 2.56], [3.86, 6.76, 7.85], [1.05, 0.94, 0.5], [4.46, 9.01, 9.43], [8.89, 10.74, 0.83], [0.69, 7.45, 5.4], [2.78, 0.39, 8.36], [3.66, 0.85, 5.83], [4.74, 8.01, 2.92], [4.32, 1.88, 1.78], [7.82, 4.03, 4.65], [1.76, 7.72, 2.7], [0.73, 2.31, 9.35], [2.36, 9.52, 4.72], [2.99, 5.54, 1.45], [10.69, 2.91, 3.86], [9.67, 7.74, 8.51], [1.81, 9.53, 10.18], [2.02, 2.83, 1.69], [2.09, 4.54, 6.7], [10.31, 5.24, 4.31], [2.4, 7.0, 10.16], [10.38, 9.76, 9.81], [2.5, 10.76, 2.57], [1.04, 2.26, 6.91], [1.73, 1.4, 4.45], [5.07, 5.18, 3.27], [5.37, 8.89, 5.66], [0.23, 9.52, 1.69], [9.36, 0.62, 3.17], [9.57, 2.65, 0.95], [7.94, 5.56, 10.91]], "W": [[8.93, 2.61, 7.59], [6.21, 5.19, 10.57], [5.67, 9.17, 3.92], [6.74, 5.32, 3.97], [5.63, 1.19, 0.57], [8.36, 8.17, 7.37]]}}, "density": {"method": "The volume that VASP's r²SCAN+rVV10 gave after the learned potential's quench.", "known_error": "It was 4% from the measured density (root mean square) in 45 oxide glasses and dense films.", "g_per_cm3": 6.01}, "thermal_conductivity": {"method": "Calculated by the harmonic theory of Allen and Feldman, in r²SCAN+rVV10 without spin, by our plane-wave PAW DFT code. That relaxed the cell's atoms again at its volume, to 0.003 eV/Å, and found its force constants by perturbation theory, at 500 eV and Γ. They were interpolated to 4×4×4 wavevectors, with the long-ranged forces of the Born charges. A mode's diffusivity sums its couplings to the others by the heat flux, and we gave that sum's delta function a Gaussian's standard deviation of 1.3 meV, which is four spacings of the lower half of the modes. The modes have Bose–Einstein statistics, and the structure is frozen at every temperature. Anharmonicity, the long free paths of sound waves, any electrons' heat and a film's interfaces are left out.", "known_error": "It usually reads low, and it failed its check on films. For about 55 bulk oxide glasses at room temperature, it gave a median 0.8 of the measured value, and 0.65 to 1.1 for eight in ten. About a quarter of those were measured as diffusivities, which we multiplied by our own heat capacities. For 19 oxide and nitride films the median was 0.8 too, but that range was 0.5 to 1.6, and it predicted the changes between one laboratory's films no better than assuming none. In–Zn and In–Ga–Zn oxides read 0.45 to 0.75, and no oxide of Hf or Zr could be checked. Other temperatures are nearly unchecked, and the cold values can be much lower still, as Si₃N₄'s was at 100 K.", "at_300_k_w_per_m_k": 0.69, "along_x_y_and_z_at_300_k_w_per_m_k": [0.701, 0.705, 0.663], "by_temperature_w_per_m_k": {"100 K": 0.33, "150 K": 0.462, "200 K": 0.561, "250 K": 0.635, "300 K": 0.69, "400 K": 0.763, "500 K": 0.806, "600 K": 0.833}}, "dielectric_response": {"method": "Perturbation theory in r²SCAN+rVV10 by our DFT code, on a shifted 2×2×2 mesh, with the ions' part from the harmonic modes at Γ. One soft mode can dominate that part in a cell.", "known_error": "These weren't themselves checked against measurements. In 356 oxide cells both constants were a median 2% above those of a method in VASP, whose static constant erred by about 25% against measured oxides. That one was 1.6 to 1.8 times too high for five of nine films with much La or Zr, and only 0.4 to 0.6 of the four highest measured constants, those of Nb₂O₅, SrTa₂O₆, LaLuO₃ and a bismuth borate.", "electronic_dielectric_constant": 3.38, "static_dielectric_constant": 10.2, "mean_born_charges_e": {"Al": 2.95, "Hf": 4.84, "O": -2.01, "W": 4.56}}, "run_times": ["r²SCAN+rVV10 relaxation, perturbation theory with a field and Allen–Feldman sums in our DFT code (100 atoms): 564 s on 16 vCPUs (AMD EPYC)."]}